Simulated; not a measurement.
{"formula": "C14H11Br2Cu2N5", "space_group": "P-1", "property": "refractive index and optical absorption", "method": {"name": "r²SCAN+rVV10 by independent particles, moved to HSE06's gap, without excitons, local fields, phonons or spin–orbit coupling", "program": "dft", "known_error": "In our tests on 54 crystals with direct gaps over 1.2 eV, it missed the refractive index measured below the gap by 3% on average, while Abbe numbers were about a quarter too high, and absorption near the edge was often only half the measured."}, "notes": ["The onsets share the error of HSE06's gap. In our tests on 80 compounds of Cu or Ag, HSE06 missed the measured gap by 0.35 eV on average, and was usually too narrow.", "Coordinates of k are in the reciprocal axes of the conventional cell.", "The remaining notes are on the crystal's structure and ground state.", "r²SCAN binds monovalent Cu in halides too weakly against divalent Cu and the metal, by 0.3 to 0.5 eV for each Cu atom in our tests against measurement. So it makes the real CuCl, CuBr and CuI unstable, and halides with less Cu too stable.", "r²SCAN+rVV10 puts Cu's and Ag's filled d levels too high, so such a compound's gap is typically 0.6 to 1.1 eV too narrow, and can close."], "caution": "Some of these results are doubtful; see the notes after them.", "values": {"refractive_index_at_long_wavelengths": 2.06, "electronic_permittivity": 4.24, "refractive_index_at_589_nm": 2.07, "refractive_index_at_589_nm_by_polarisation": {"at 27° from a": 1.75, "at 53° from b": 2.1, "at 37° from b": 2.33}, "birefringence_at_long_wavelengths": 0.626, "birefringence_at_589_nm": 0.577, "abbe_number": null, "onset_of_direct_absorption_at_1_per_μm_eV": 1.57, "onset_above_band_gap_eV": 0.02, "onset_of_direct_absorption_at_10_per_μm_eV": 2.58, "direct_absorption_at_589_nm_per_μm": 6.3, "efficiency_of_an_ideal_solar_cell_0.5_μm_thick_by_direct_absorption_percent": 30.0}, "structure": {"cell": {"a": 7.19, "b": 9.895, "c": 11.354, "alpha": 71.45, "beta": 84.33, "gamma": 72.17}, "sites": [["Cu", "2i", 0.0189, 0.2366, 0.197], ["Cu", "2i", 0.2196, 0.3918, 0.0361], ["C", "2i", 0.0995, 0.6218, 0.5953], ["C", "2i", 0.0886, 0.0386, 0.7976], ["C", "2i", 0.1592, 0.1599, 0.7439], ["C", "2i", 0.1827, 0.9508, 0.6289], ["C", "2i", 0.1893, 0.8324, 0.5749], ["C", "2i", 0.2418, 0.177, 0.626], ["C", "2i", 0.2568, 0.0701, 0.5684], ["C", "2i", 0.2686, 0.7087, 0.4201], ["C", "2i", 0.2698, 0.8287, 0.459], ["C", "2i", 0.3678, 0.6865, 0.305], ["C", "2i", 0.4024, 0.805, 0.2078], ["C", "2i", 0.4367, 0.5444, 0.2907], ["C", "2i", 0.4561, 0.4748, 0.8139], ["C", "2i", 0.5088, 0.7761, 0.1059], ["N", "2i", 0.0028, 0.5251, 0.66], ["N", "2i", 0.0949, 0.9381, 0.7408], ["N", "2i", 0.1102, 0.7263, 0.6455], ["N", "2i", 0.1816, 0.6065, 0.4872], ["N", "2i", 0.415, 0.3619, 0.9042], ["H", "2i", 0.0472, 0.5294, 0.3868], ["H", "2i", 0.0745, 0.4535, 0.2651], ["H", "2i", 0.0199, 0.0223, 0.8885], ["H", "2i", 0.1442, 0.2408, 0.7923], ["H", "2i", 0.2935, 0.2731, 0.5797], ["H", "2i", 0.3214, 0.0813, 0.4767], ["H", "2i", 0.3338, 0.9137, 0.4022], ["H", "2i", 0.3494, 0.919, 0.2107], ["H", "2i", 0.4116, 0.4486, 0.362], ["H", "2i", 0.3982, 0.5842, 0.8264], ["H", "2i", 0.461, 0.1349, 0.9711], ["Br", "2i", 0.0894, 0.6576, 0.0188], ["Br", "2i", 0.3653, 0.1977, 0.2235]], "relaxed_in": "r²SCAN+rVV10", "starting_structure": "a measured one from the Crystallography Open Database"}, "ground_state": {"method": "r²SCAN+rVV10", "program": "dft", "energy_above_hull_meV_per_atom": 202, "magnetic_order": "none"}, "notes_on_the_results": {"notes": ["Every transition is moved up by 1.05 eV, which makes the least direct gap 1.55 eV, as in HSE06. That is also its band gap.", "The transition across r²SCAN+rVV10's least direct gap, at the zone-boundary point k = (0, 0.5, 0.5), is forbidden or nearly so: its Kane energy 2|p|²/m is under 0.01 eV. No transition at that point up to 3.0 eV higher has a mean Kane energy of 1 eV.", "Some polarisation reaches 1 per μm at 1.55 eV, and at 1.83 eV all of them do, a spread of 0.28 eV. The first polarisation lies at 26° from c and the last at 25° from a, 89° apart.", "Up to 9 eV, the mean ε₂, smoothed by 0.1 eV, has 6 peaks, of which the lowest in energy and the most prominent are 1.3 at 2.0 eV, 2.7 at 2.7 eV, 2.4 at 3.9 eV and 4.2 at 6.4 eV.", "Light of 589 nm lies above the direct gap, so the index there is the real part of a complex one, which we haven't tested and which can change fast with the wavelength. The mean index rises by 0.0980 from 656 to 486 nm, for an Abbe number of 10.9, which doesn't count, since the crystal absorbs at or near those wavelengths.", "Sunlight (AM1.5G) offers 27.3 mA/cm² above the band gap of 1.55 eV, of which a film 500 nm thick on a mirror, with no reflection at its front, absorbs 26.0. With only the radiative loss of a perfect absorber with that gap, a film's efficiency would be 30.0%. That is as uncertain as the absorption near the edge.", "The shift exceeds the gap that it corrects, so the strength of the absorption near the edge is uncertain. Local fields would lower the index and the absorption most for light polarised perpendicular to its chains.", "The remaining notes are on the crystal's structure and ground state.", "Its volume ends 5% smaller than in the measured structure from which it began. The calculation leaves out thermal and zero-point expansion."]}, "run_times": {"this_property": ["HSE06 single point with band energies (68 atoms, 12 k-points, bands at 6 k-points): 48 s on 32 vCPUs (AMD EPYC).", "r²SCAN+rVV10 single point with independent-particle optics (68 atoms, 60 k-points, 315 bands, k·p interpolation between the k-points): 1.9 min on 16 vCPUs (AMD EPYC).", "r²SCAN+rVV10 single point with independent-particle optics (68 atoms, 60 k-points, 1 k-point for the optics, 82 empty bands): 75 s on 16 vCPUs (AMD EPYC).", "Together these used 77 vCPU-minutes."]}}